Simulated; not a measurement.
{"formula": "TlNiUTe3", "space_group": "Cmcm", "property": "altermagnetism and spin splitting", "method": {"name": "r²SCAN+rVV10", "program": "dft", "known_error": "Its classing of a given order agreed with a second analysis for all 137 antiferromagnets in our tests, so it is as sure as the calculated order and structure."}, "notes": ["In the calculated order, spins are opposed in all of the Ni–U pairs at 3.54 Å and in none of the Ni–Ni pairs at 4.15 Å. The real crystal's pattern can be another.", "The values leave out spin–orbit coupling.", "The remaining notes are on the crystal's structure and ground state.", "A partly filled 5f shell has several states in r²SCAN, and a calculation can end in one that is up to 0.1 eV per atom above the lowest, with another gap and another ranking of the magnetic orders. In our tests, r²SCAN's volumes for metals with moments on uranium ran from 4% too small to 7% too large.", "The moments on uranium are the spins alone, without the orbital moment, which opposes the spin and is usually as large or larger. The real moments on uranium, and their order, may be quite different, and in many such metals they vanish.", "DFT can miss strong correlation in the 5f bands of uranium, so the real states at the Fermi level may be quite different.", "r²SCAN+rVV10 can give a metal moments that are too large, or that the real one lacks, and can choose the wrong order."], "structure": {"cell": {"a": 4.15, "b": 15.36, "c": 11.267}, "sites": [["Tl", "4c", 0, 0.2508, 0.25], ["Ni", "4c", 0, 0.5339, 0.25], ["U", "4a", 0, 0, 0], ["Te", "4c", 0, 0.9337, 0.25], ["Te", "8f", 0, 0.3636, 0.5689]], "relaxed_in": "r²SCAN+rVV10", "starting_structure": "a calculated one from the Open Quantum Materials Database"}, "values": {"is_altermagnet": false, "largest_spin_moment_within_a_sphere_μB": 2.16, "best_other_order_less_best_altermagnet_meV_per_magnetic_atom": -30}, "ground_state": {"method": "r²SCAN+rVV10", "program": "dft", "energy_above_hull_meV_per_atom": 44, "magnetic_order": "antiferromagnetic"}, "notes_on_the_results": {"notes": ["It isn't an altermagnet, since a translation takes one spin's atoms to the other's, which makes the two spins' bands the same at every k-point. Of the orders that were searched, the best altermagnet lies 30 meV per Ni or U atom higher. That compares the best order of each sort on the structure and k-points of the search's rougher runs, and so leaves out what each gains by relaxing."]}}